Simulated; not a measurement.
{"formula": "Cs2Np2O7", "space_group": "C2/m", "property": "band gap", "method": {"name": "HSE06, without phonons or spin–orbit coupling", "program": "dft", "known_error": "We have no test on such magnets, and in our tests on four magnetic dioxides of actinides HSE06 missed the measured gap by 0.3 eV on average."}, "notes": ["Spin–orbit coupling, which is left out, splits a partly filled f shell, and may change this gap markedly.", "Coordinates of k are in the reciprocal axes of the conventional cell.", "The remaining notes are on the crystal's structure and ground state.", "A partly filled 5f shell has several states in r²SCAN, and a calculation can end in one that is up to 0.1 eV per atom above the lowest, with another gap and another ranking of the magnetic orders.", "The ground state's moments on neptunium are the spins alone, without the orbital moments that spin–orbit coupling brings. The real moments on neptunium, and their order, may be quite different, or they may vanish.", "r²SCAN puts the filled 5f levels of neptunium too high and the empty ones too low, so the real gap may be much wider than r²SCAN's, as it was by 1.5 to 2 eV in our tests of three dioxides.", "r²SCAN can choose the wrong magnetic order, or give one to a crystal that really has none."], "structure": {"cell": {"a": 14.313, "b": 4.373, "c": 7.454, "beta": 113.56}, "sites": [["Cs", "4i", 0.4006, 0, 0.5974], ["Np", "4i", 0.1489, 0, 0.9913], ["O", "2a", 0, 0, 0], ["O", "4i", 0.0927, 0, 0.724], ["O", "4i", 0.2033, 0, 0.2584], ["O", "4i", 0.3106, 0, 0.0031]], "relaxed_in": "r²SCAN", "starting_structure": "a guess, made by putting other elements into another crystal's structure, and relaxing or resizing it with learned potentials"}, "values": {"band_gap_eV": 3.16, "gap_type": "direct", "valence_top_at": "Γ", "conduction_bottom_at": "Γ", "least_direct_gap_eV": 3.16, "band_gap_with_spin_orbit_eV": null, "sizes_of_the_largest_moments_within_atomic_spheres_μB": {"Np": 0.85}}, "ground_state": {"method": "r²SCAN", "program": "dft", "energy_above_hull_meV_per_atom": 0, "band_gap_eV": 1.05, "band_gap_with_spin_orbit_eV": 0.66, "magnetic_order": "antiferromagnetic"}, "notes_on_the_results": {"notes": ["The conduction bands are as low at the zone-boundary point k = (0, 0, 0.5), to within 0.01 eV.", "HSE06 with spin–orbit coupling isn't set up here for magnets. The change that the coupling makes in r²SCAN would leave a gap of 2.76 eV, but what it does to this partly filled shell there needn't hold in HSE06."]}, "run_times": {"this_property": ["HSE06 single point with band energies, 2 runs (11 atoms, 36 k-points, bands at 5 k-points, spin-polarised): 2.0 to 2.6 min each on 16 vCPUs.", "PBEsol+U single point, 2 runs (11 atoms, 16 k-points, spin-polarised): 9 to 17 s each on 4 vCPUs.", "PBEsol+U search for the lowest filling of the orbitals (11 atoms, 16 k-points, spin-polarised, light settings): 15 s on 4 vCPUs (AMD EPYC).", "Together these used 77 vCPU-minutes."]}}